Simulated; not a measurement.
{"formula": "CrFeRh6", "space_group": "P4/mmm", "property": "Bader charges", "method": {"name": "r²SCAN, with Bader's analysis of the density", "program": "our DFT code", "known_error": "In our tests on over 100 crystals, our DFT code's and VASP's mean charges of an element differed by 0.01 e in the median, and by about 0.3 e at most, in perchlorates, where our DFT code's match a calculation with all the electrons."}, "notes": ["Sites are numbered by element in the order of the structure's list, and are given only where an element's atoms differ by 0.05 e or more.", "A Bader charge is not an oxidation state: in a salt it's usually smaller, and in an alloy it also counts how the atoms share the space.", "Our own script averages the atoms' charges, and gives any maximum of the density on a bond between two like atoms of a non-metal or metalloid to those atoms.", "Electrons between the atoms, as in an electride, count as an atom's unless the density has a maximum there.", "The remaining notes are on the crystal's structure and ground state.", "r²SCAN puts the magnetic metals Cr, Fe and Co too low in energy beside many of their compounds, so one that has been made can seem unstable, most of all where that element is among its competing phases.", "r²SCAN can give a metal moments that are too large, or that the real one lacks, and can choose the wrong order."], "structure": {"cell": {"a": 3.777, "c": 7.577}, "sites": [["Cr", "1a", 0, 0, 0], ["Fe", "1b", 0, 0, 0.5], ["Rh", "1c", 0.5, 0.5, 0], ["Rh", "1d", 0.5, 0.5, 0.5], ["Rh", "4i", 0, 0.5, 0.2488]], "relaxed_in": "r²SCAN", "starting_structure": "a calculated one from the Alexandria database"}, "values": {"mean_charges_e": {"Cr": 1.04, "Fe": 0.77, "Rh": -0.3}, "charges_of_unlike_sites_e": {"Rh1": -0.33, "Rh2": -0.27, "Rh3": -0.3}, "mean_basin_volumes_Å3": {"Cr": 9.5, "Fe": 10.0, "Rh": 14.8}}, "ground_state": {"method": "r²SCAN", "program": "our DFT code", "energy_above_hull_meV_per_atom": 11, "magnetic_order": "ferrimagnetic"}, "run_times": {"this_property": ["Our DFT code, r²SCAN single point with Bader charges (8 atoms, 810 k-points, spin-polarised): 87 s on 4 vCPUs (AMD EPYC)."]}}